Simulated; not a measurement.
{"formula": "Y6IrS5", "space_group": "C2/m", "property": "orbital make-up of the electronic states", "method": {"name": "r²SCAN, with Löwdin's projections of the states", "program": "our DFT code", "known_error": "In our tests on 61 crystals, our DFT code and VASP agreed within 0.05 eV on a centre and 1 point on a share nine times in ten, but another choice of orbitals often changes a share by 10 to 60% of itself, and typically moves a centre by 0.1 eV, or by 0.3 for an early metal's d and 0.7 for a metal's p."}, "notes": ["Our DFT code projects the states on free atoms' orbitals, made orthogonal by Löwdin's method, and our own script averages over energy, so counts and shares are approximate.", "A shell's centre is the mean energy of the middle 80% of its filled states, over all its element's atoms, and its marks are the means around their 10% and 90% points. Its count includes its share of the bonds, so a formally empty shell has one too.", "Energies are from the Fermi level, and states are counted down to −12 eV, or −17 for Y 4d and S 3p. A shell may have gaps between its marks, so its centre is a mean and needn't be a level. Weight in a distant band can pull a mark far out, and the centre too.", "Densities of states are of both spins, and are converged to about 5%, except beside narrow peaks and in dips. Those at the Fermi level are averaged over about 0.1 eV, so beside a steep edge they take in its tail.", "The rest of the states lies in shells that aren't named, such as most elements' outer s, or in no orbital, as between the atoms. Most metals' empty p shells aren't projected on, so their neighbours' counts and shares take in part of that weight.", "The d shell of Y is wide enough to take in part of the neighbours' states, so its weight in the filled states and at the Fermi level can be too high.", "These states are calculated without spin–orbit coupling, which would split Ir 5d."], "values": {"filled_shells": {"Y 4d": {"electrons_per_atom": 2.1, "centre_eV": null, "lower_mark_eV": null, "upper_mark_eV": -0.2}, "Ir 5d": {"electrons_per_atom": 8.1, "centre_eV": -2.69, "lower_mark_eV": -3.3, "upper_mark_eV": -2.5}, "S 3p": {"electrons_per_atom": 4.7, "centre_eV": -5.01, "lower_mark_eV": -6.1, "upper_mark_eV": -3.9}}, "states_at_the_fermi_level_per_eV_per_atom": 0.6, "mean_states_per_eV_per_atom_in_ranges_from_the_fermi_level": {"−1.5 to 0 eV": 0.28, "−0.3 to 0 eV": 0.76, "0 to 0.3 eV": 0.32, "0 to 1.5 eV": 0.4}, "shares_at_the_fermi_level_percent": {"Y 4d": 76, "S 3p": 5, "Ir 5d": 5, "the rest": 14}, "states_at_the_fermi_level_per_eV_per_atom_of_its_element": {"Y 4d": 0.92, "Ir 5d": 0.33, "S 3p": 0.076}}, "structure": {"cell": {"a": 6.88, "b": 11.915, "c": 6.845, "beta": 109.56}, "sites": [["Y", "4i", 0.2429, 0, 0.7559], ["Y", "8j", 0.2423, 0.1622, 0.2421], ["Ir", "2a", 0, 0, 0], ["S", "2d", 0, 0.5, 0.5], ["S", "4g", 0, 0.3341, 0], ["S", "4h", 0, 0.1728, 0.5]], "relaxed_in": "r²SCAN", "starting_structure": "a calculated one from the Alexandria database"}, "ground_state": {"method": "r²SCAN", "program": "our DFT code", "energy_above_hull_meV_per_atom": 0, "magnetic_order": "none"}, "notes_on_the_results": {"notes": ["Part of Y 4d lies far down, among the s bands, which pull its lower mark down to −9.7 eV, and can pull its centre too, which comes out at −3.39 eV, so neither is given as a value.", "Within 1.5 eV of the Fermi level the density of states, per eV and atom and averaged over about 0.1 eV, is highest (0.75) at −0.10 eV. It stays above half of that from −0.58 to +0.13 eV. Unaveraged, it is under 0.002, as in a gap or a very light band, from about −2.42 to −0.82 eV."]}, "run_times": {"this_property": ["Our DFT code, r²SCAN single point with density of states (12 atoms, 6×6×6 k-mesh, 1,440-point k-mesh for the density of states): 45 s on 16 vCPUs (AMD EPYC)."]}}